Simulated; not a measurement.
{"formula": "AgAu2", "space_group": "I4_1/amd", "property": "Bader charges", "method": {"name": "r²SCAN, with Bader's analysis of the density", "program": "our DFT code", "known_error": "In our tests on over 100 crystals, our DFT code's and VASP's mean charges of an element differed by 0.01 e in the median, and by about 0.3 e at most, in perchlorates, where our DFT code's match a calculation with all the electrons."}, "notes": ["Sites are numbered by element in the order of the structure's list, and are given only where an element's atoms differ by 0.05 e or more.", "A Bader charge is not an oxidation state: in a salt it's usually smaller, and in an alloy it also counts how the atoms share the space.", "Our own script averages the atoms' charges, and gives any maximum of the density on a bond between two like atoms of a non-metal or metalloid to those atoms.", "Electrons between the atoms, as in an electride, count as an atom's unless the density has a maximum there.", "The values leave out spin–orbit coupling."], "structure": {"origin_choice": 2, "cell": {"a": 4.125, "c": 24.537}, "sites": [["Ag", "8e", 0, 0.25, 0.2914], ["Au", "8e", 0, 0.25, 0.1245], ["Au", "8e", 0, 0.25, 0.7915]], "relaxed_in": "r²SCAN", "starting_structure": "a calculated one from the Alexandria database"}, "values": {"mean_charges_e": {"Ag": 0.26, "Au": -0.13}, "charges_of_unlike_sites_e": {"Au1": -0.11, "Au2": -0.16}, "mean_basin_volumes_Å3": {"Ag": 15.4, "Au": 18.4}}, "ground_state": {"method": "r²SCAN", "program": "our DFT code", "energy_above_hull_meV_per_atom": 1, "magnetic_order": "none"}, "run_times": {"this_property": ["Our DFT code, r²SCAN single point with Bader charges (12 atoms, 576 k-points): 57 s on 4 vCPUs (Intel Xeon)."]}}